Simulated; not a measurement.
{"formula": "CH3NH3AsO2·H2O", "space_group": "P2_1", "property": "refractive index and optical absorption", "method": {"name": "r²SCAN+rVV10 by independent particles, moved to HSE06's gap, without excitons, local fields, phonons or spin–orbit coupling", "program": "dft", "known_error": "In our tests on 54 crystals with direct gaps over 1.2 eV, it missed the refractive index measured below the gap by 3% on average, while Abbe numbers were about a quarter too high, and absorption near the edge was often only half the measured."}, "notes": ["Local fields would lower the index and the absorption most for light polarised perpendicular to its chains.", "Coordinates of k are in the reciprocal axes of the conventional cell.", "The remaining notes are on the crystal's structure and ground state.", "The gap in r²SCAN+rVV10 is typically 20 to 30% too narrow, by our tests."], "values": {"refractive_index_at_long_wavelengths": 1.63, "electronic_permittivity": 2.65, "refractive_index_at_589_nm": 1.65, "refractive_index_at_589_nm_by_polarisation": {"at 22° from a": 1.61, "at 17° from c": 1.67, "along b": 1.67}, "birefringence_at_long_wavelengths": 0.06, "birefringence_at_589_nm": 0.067, "abbe_number": 41, "onset_of_direct_absorption_at_1_per_μm_eV": 5.33, "onset_above_band_gap_eV": 0.19, "onset_of_direct_absorption_at_10_per_μm_eV": 6.0, "direct_absorption_at_589_nm_per_μm": 0, "efficiency_of_an_ideal_solar_cell_0.5_μm_thick_by_direct_absorption_percent": 0.0}, "structure": {"cell": {"a": 5.411, "b": 4.652, "c": 10.226, "beta": 94.47}, "sites": [["C", "2a", 0.0411, 0, 0.1603], ["H", "2a", 0.1102, 1.0002, 0.3623], ["H", "2a", 0.1212, 0.4986, 0.9097], ["H", "2a", 0.149, 0.1939, 0.1462], ["H", "2a", 0.1491, 0.6806, 0.6899], ["H", "2a", 0.1453, 0.3096, 0.6904], ["H", "2a", 0.1549, 0.8116, 0.145], ["H", "2a", 0.4206, 0.0025, 0.85], ["H", "2a", 0.4989, 0.8283, 0.9804], ["As", "2a", 0.4371, 0.4883, 0.395], ["O", "2a", 0.3004, 0.9944, 0.6877], ["O", "2a", 0.4349, 0.1094, 0.4431], ["O", "2a", 0.4859, 0.5156, 0.0635], ["N", "2a", 0.0415, 0.4964, 0.7048]], "relaxed_in": "r²SCAN+rVV10", "starting_structure": "a measured one from the Crystallography Open Database"}, "ground_state": {"method": "r²SCAN+rVV10", "program": "dft", "energy_above_hull_meV_per_atom": 66, "magnetic_order": "none"}, "notes_on_the_results": {"notes": ["Every transition is moved up by 0.92 eV, which makes the least direct gap 5.33 eV, as in HSE06. The band gap in HSE06 is 5.15 eV, and without phonons nothing is absorbed between the two.", "The transition across r²SCAN+rVV10's least direct gap, at a point near k = (0.37, 0, 0.12), is weak: its Kane energy 2|p|²/m is 0.76 eV, as a mean over polarisations. The first transition at that point whose mean Kane energy is 1 eV or more lies 1.25 eV higher.", "Some polarisation reaches 1 per μm at 5.33 eV, and at 5.84 eV all of them do, a spread of 0.50 eV. The first polarisation lies along b and the last at 19° from a, 90° apart.", "Up to 12 eV, the mean ε₂, smoothed, has 5 peaks, of which the lowest in energy and the most prominent are 2.1 at 6.3 eV, 2.2 at 7.0 eV, 2.0 at 8.5 eV and 2.2 at 11.0 eV.", "The onsets share the error of HSE06's gap. In our tests on crystals other than halides to which it gave 4 to 6 eV, HSE06 missed 14 measured band gaps by 0.4 eV on average, nearly always too narrow, and 28 edges of absorption by as much, either way."]}, "run_times": {"this_property": ["HSE06 single point with band energies (28 atoms, 24 k-points, bands at 8 k-points): 32 s on 16 vCPUs (AMD EPYC).", "r²SCAN+rVV10 single point with independent-particle optics, 2 runs (28 atoms, 60 k-points): 15 s (1 k-point for the optics, 42 empty bands) and 2.3 min (65 empty bands) on 16 vCPUs (AMD EPYC).", "Together these used 49 vCPU-minutes."]}}